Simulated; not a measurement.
{"formula": "Au7Zn5", "space_group": "C2/m", "property": "electric field gradients and quadrupole couplings", "method": {"name": "r²SCAN", "program": "dft", "known_error": "These runs use's own PAW data, which differ from the ground state's."}, "notes": ["The gradients are for atoms at rest. Vzz is the tensor's principal value of largest size. A coupling is the size of eQVzz/h, for the isotope's tabulated quadrupole moment Q (Stone, IAEA, INDC(NDS)-0833, 2021). A site's number counts its element's sites in the structure's order.", "Spin–orbit coupling is left out, which can move the gradients at and beside Au. In our tests it moved some heavy elements' by next to nothing, and Bi's in Bi₂Se₃ by over half."], "caution": "Some of these results are doubtful; see the notes after them.", "structure": {"cell": {"a": 12.024, "b": 3.863, "c": 9.342, "beta": 116.21}, "sites": [["Au", "2a", 0, 0, 0], ["Au", "4i", 0.1145, 0, 0.7742], ["Au", "4i", 0.1497, 0, 0.4908], ["Au", "4i", 0.4154, 0, 0.7556], ["Zn", "2d", 0, 0.5, 0.5], ["Zn", "4i", 0.248, 0, 0.2717], ["Zn", "4i", 0.3401, 0, 0.0051]], "relaxed_in": "r²SCAN", "starting_structure": "a calculated one from the Alexandria database"}, "values": {"sites": {"Au1": {"Vzz_1e21_V_per_m2": 9.46, "asymmetry": 0.61, "Vzz_axis": "at 46° to its shortest bond (to Zn)", "isotope": "197Au", "quadrupole_coupling_size_MHz": 125, "highest_NQR_line_MHz": 66.3}, "Au2": {"Vzz_1e21_V_per_m2": -8.4, "asymmetry": 0.87, "Vzz_axis": "towards a neighbouring Au", "isotope": "197Au", "quadrupole_coupling_size_MHz": 111, "highest_NQR_line_MHz": 62.2}, "Au3": {"Vzz_1e21_V_per_m2": -7.09, "asymmetry": 0.3, "Vzz_axis": "at 80° to its shortest bond (to Zn)", "isotope": "197Au", "quadrupole_coupling_size_MHz": 93.8, "highest_NQR_line_MHz": 47.6}, "Au4": {"Vzz_1e21_V_per_m2": 11.4, "asymmetry": 0.31, "Vzz_axis": "along a", "isotope": "197Au", "quadrupole_coupling_size_MHz": 151, "highest_NQR_line_MHz": 76.6}, "Zn1": {"Vzz_1e21_V_per_m2": 3.65, "asymmetry": 0.02, "isotope": "67Zn", "quadrupole_coupling_size_MHz": 10.8, "highest_NQR_line_MHz": 3.23}, "Zn2": {"Vzz_1e21_V_per_m2": 2.95, "asymmetry": 0.12, "isotope": "67Zn", "quadrupole_coupling_size_MHz": 8.7, "highest_NQR_line_MHz": 2.6}, "Zn3": {"Vzz_1e21_V_per_m2": -2.61, "asymmetry": 0.29, "isotope": "67Zn", "quadrupole_coupling_size_MHz": 7.7, "highest_NQR_line_MHz": 2.27}}}, "ground_state": {"method": "r²SCAN", "program": "dft", "energy_above_hull_meV_per_atom": 32, "magnetic_order": "none"}, "notes_on_the_results": {"notes": ["At Au1, a coarser mesh of k-points changes the gradient by 5%.", "By Löwdin's projections in the DFT code, Au1's d orbitals hold 9.77 electrons, and dxy + dx²−y² − (dxz + dyz)/2 − dz² is −0.02, with z along the axis of Vzz; Au2's d orbitals hold 9.78 electrons, and dxy + dx²−y² − (dxz + dyz)/2 − dz² is 0.00, with z along the axis of Vzz; Au4's d orbitals hold 9.78 electrons, and dxy + dx²−y² − (dxz + dyz)/2 − dz² is −0.02, with z along the axis of Vzz. These counts move charge from anions to cations, so they compare only between sites with like neighbours, and to about 0.03 electron. A positive imbalance makes Vzz more positive, but uneven p orbitals, which aren't counted, often outweigh it.", "The gradient at Au1, Au2, Au3 and Au4 is less sure than the known error says. Those of linear gold(I) were 11 to 38% too small, and those of square-planar gold(III) up to 1.9 mm/s off, most of all where the measured one is near zero.", "At Zn1, Zn2 and Zn3, a coarser mesh of k-points may change the gradient by up to a quarter, or by 0.04 × 10²¹ V/m² where it is small.", "Where the asymmetry is near 1, Vzz's sign and axis say little.", "The remaining notes are on the crystal's structure and ground state.", "The crystal's relaxation moved far from the starting structure."]}, "run_times": {"this_property": ["r²SCAN single point with electric field gradients (12 atoms, 972 k-points): 52 s on 16 vCPUs (Intel Xeon).", "r²SCAN single point with electric field gradients on a coarser k-mesh as a check (12 atoms, 480 k-points): 42 s on 4 vCPUs (Intel Xeon).", "r²SCAN single point (12 atoms, 480 k-points): 39 s on 16 vCPUs (Intel Xeon).", "Together these used 27 vCPU-minutes."]}}